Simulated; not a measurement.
{"material": "amorphous SiO₂/largely crystalline HfO₂ with an oxide layer of Tm, at 3.6×10¹⁴ cations/cm²", "family": "thinner and thicker dipole layers between amorphous silica and largely crystalline hafnia", "design": {"dopant": "Tm", "codopant": null, "share": 50, "cations": 4}, "added_cations_1e14_per_cm2": {"Tm": 3.63}, "method": "Learned potentials made this structure. NEP89 quenched the two films, and PET-MAD relaxed them, and then, with every mass set to 25 u, melted the middle of the stack at 5000 K, held it at 3200 K for 4.5 ps, cooled it to 1400 K in 9 ps and then to 100 K, and relaxed it. r²SCAN in our DFT code at 500 eV (PAW, Γ point, dipole correction) then relaxed it for up to 12 steps, towards 0.12 eV/Å. Atoms tagged 0 stayed where the potentials put them, and those tagged 2 moved as one body. The undoped stacks' and crystalline oxides' values were calculated beforehand in our DFT code, with the same PAW files. A threshold shift is the vacuum step of a blank, which is the same stack with a layer of HfO₂, less this stack's. The learned potential is poor for open 4f shells, so it melted Lu in place of Tm, and only the DFT relaxation tells the two apart. There Tm is trivalent, with its 4f electrons held in the core, so their levels are left out of the gap. The blank's layer has as many cations as this one. What HSE06 adds to the blank is taken from a blank with eight. No cell was tested for whether bonds still join the silica to the hafnia.", "check_against_measurements": "At this dose the method failed its check. With La, Al and Y, mean shifts from the blank were 0.165 V off, where predicting no shift gives 0.166, though the three came out in the measured order. From the stack with no layer, which wasn't the check's zero, they were 0.05 V off. The measured values were interpolated or scaled from other doses, and the other elements and quantities are unchecked at this one. No measured shift was compared for Tm.", "limits": "There is no silicon channel, gate metal or fixed charge, and the layer was put at the interface by hand. The potentials have no explicit long-range electrostatics. PET-MAD's energies favour large dipoles more than r²SCAN's do, so it probably exaggerates differences between layers. The slab's free faces can set its gap. The melt's height is fixed by an assumed volume for each oxide, which the added thickness mostly repeats.", "note": "This is one small glass. Its step scatters from glass to glass by 0.6 to 1.2 V, depending on the layer, so only the mean of many is a prediction. A state's shares are as our DFT code divides it among the atoms, and another division would give other shares.", "caution": "Some of these results are doubtful; see the notes after them.", "zero_of_the_shifts": "The blank only adds HfO₂ to HfO₂, which should shift nothing, yet its vacuum step lies 0.21 ± 0.05 V from that of the stack with no layer, for an unknown cause. So the zero of these shifts is unsure by about that much, and those from the blank were mostly more negative than the measured ones. This layer's mean shift is negative from the blank and positive from the stack with no layer, so the calculation doesn't show which way it moves a threshold.", "threshold_shift_of_all_cells_V": {"mean": -0.012, "standard_error": 0.068, "cells": 128, "mean_from_the_stack_with_no_layer": 0.201}, "r2SCAN": {"vacuum_step_hafnia_less_silica_eV": -2.068, "slab_gap_eV": 3.54, "highest_filled_state_shares": {"O": 0.96, "Si": 0.02, "Hf": 0.01, "Tm": 0.01}, "lowest_empty_state_shares": {"O": 0.39, "Si": 0.0, "Hf": 0.6, "Tm": 0.0}, "threshold_shift_V": 0.453, "largest_force_left_eV_per_angstrom": 0.045, "dopants": {"Tm": {"effective_coordination_number": 5.72, "oxygen_bond_angstrom": 2.237, "share_of_its_oxygens_on_Si": 0.38, "share_of_its_oxygens_on_Hf": 0.81}}, "Si_O_Si_bridges": 42, "oxygens_on_one_Si": 12, "O_O_bonds": 0}, "structure_from_the_learned_potentials": {"cell_angstrom": [10.5, 10.5, 28.0], "elements": "O O Si O O O O Si O O O Si O O O Si O Si Si O O O O O O O Si O Si Si O O O Si O O Si O Si O Si O O O O Si O O Si O Si O O O O Si O O Si O O Si Si O O Si Si O Si Si O O O O Hf O O O O O O O O O Hf Hf O Hf Hf O O Hf O Hf O O O Hf O Hf Hf O O O O O O Hf Hf O O O Hf Hf O O Hf O Hf O O Hf O O O Hf O O O O Hf Hf O Hf O O O Hf O O O O Hf Hf Tm O Tm O O O O Tm Tm O", "tags": "1000100110000110010010110010011010101111100110011111001110000100111100112212111222122212111221121121212122212211121212112222122111122211211121211111111111", "positions_angstrom": [[6.544, 8.805, 10.019], [10.329, 9.98, 5.556], [3.38, 1.358, 6.259], [6.757, 5.049, 8.453], [0.633, 9.888, 10.157], [6.169, 8.656, 5.756], [4.841, 9.188, 7.938], [3.914, 8.195, 12.243], [4.941, 4.468, 13.499], [3.032, 5.545, 5.331], [8.821, 7.913, 5.632], [7.364, 7.682, 6.299], [7.902, 3.769, 6.484], [8.804, 6.916, 9.896], [2.917, 2.311, 10.428], [0.332, 0.782, 6.374], [10.494, 8.426, 7.664], [4.084, 2.043, 9.312], [10.331, 9.633, 8.753], [9.469, 2.91, 8.48], [9.212, 4.37, 10.698], [4.723, 3.605, 9.08], [5.926, 4.869, 10.964], [5.002, 0.704, 9.729], [10.488, 4.592, 6.776], [1.016, 7.548, 5.365], [8.911, 2.936, 9.996], [3.54, 8.05, 5.993], [9.413, 3.357, 6.919], [5.774, 5.443, 12.432], [10.01, 10.466, 14.838], [0.295, 0.471, 7.978], [9.61, 1.666, 10.756], [10.304, 8.426, 6.034], [0.622, 3.131, 14.894], [1.853, 0.997, 5.939], [0.062, 0.431, 11.281], [7.151, 5.733, 13.141], [2.372, 2.301, 11.975], [9.348, 8.132, 14.188], [9.059, 9.725, 13.73], [9.912, 2.078, 6.052], [6.963, 6.157, 5.996], [7.267, 2.863, 9.91], [0.597, 5.207, 9.217], [3.625, 4.202, 6.097], [1.872, 6.428, 7.496], [2.326, 7.936, 12.331], [7.923, 8.198, 9.37], [4.191, 8.941, 10.796], [6.197, 4.068, 9.616], [9.656, 10.001, 12.271], [3.558, 1.579, 7.866], [3.666, 2.724, 5.407], [1.541, 3.602, 12.511], [5.132, 9.544, 9.576], [3.734, 2.138, 12.882], [4.324, 0.111, 5.792], [2.386, 6.914, 6.013], [5.187, 4.408, 6.464], [7.48, 7.823, 7.899], [9.982, 5.78, 10.333], [4.714, 9.126, 6.337], [2.556, 3.998, 7.32], [0.169, 6.469, 11.594], [4.404, 3.019, 14.076], [1.048, 4.362, 13.913], [4.322, 8.685, 13.736], [6.7, 4.818, 6.842], [1.29, 4.928, 7.732], [7.534, 10.189, 13.969], [8.814, 9.552, 9.279], [6.419, 5.82, 22.605], [1.169, 8.574, 20.844], [2.824, 3.706, 17.048], [1.161, 5.847, 20.653], [1.508, 5.168, 16.839], [10.218, 5.36, 13.992], [2.144, 5.62, 14.022], [4.673, 8.576, 20.832], [4.672, 0.601, 20.648], [6.42, 0.57, 22.6], [1.256, 8.058, 15.27], [2.917, 5.822, 22.599], [9.922, 9.694, 21.142], [8.168, 1.857, 22.237], [2.933, 4.679, 18.999], [8.168, 7.106, 22.235], [0.988, 0.744, 18.577], [6.756, 1.601, 17.703], [1.508, 2.226, 17.369], [4.669, 1.859, 22.231], [4.668, 3.325, 20.842], [4.871, 0.623, 18.362], [9.922, 9.919, 19.081], [9.919, 8.259, 22.669], [6.459, 7.289, 15.267], [8.213, 0.433, 18.549], [6.417, 8.262, 22.656], [4.538, 6.188, 18.497], [4.669, 7.111, 22.226], [8.078, 9.863, 16.758], [6.417, 3.012, 22.666], [6.444, 4.586, 18.949], [1.165, 3.322, 20.841], [9.916, 5.817, 22.605], [8.175, 8.571, 20.844], [0.888, 7.109, 13.37], [9.914, 4.441, 21.135], [9.916, 3.01, 22.662], [4.418, 7.69, 16.796], [7.792, 4.832, 16.607], [8.077, 5.795, 18.343], [2.916, 4.442, 21.135], [8.583, 7.314, 16.909], [2.922, 8.261, 22.656], [10.086, 8.67, 16.26], [9.922, 0.569, 22.614], [10.302, 1.706, 15.932], [2.882, 7.266, 18.778], [2.917, 3.011, 22.662], [2.922, 9.694, 21.131], [8.175, 0.596, 20.657], [4.67, 5.846, 20.649], [9.876, 5.061, 18.951], [1.167, 1.858, 22.234], [2.924, 0.57, 22.598], [9.673, 1.694, 17.947], [0.583, 7.769, 17.776], [5.375, 10.191, 16.576], [6.882, 0.802, 15.48], [6.419, 4.443, 21.136], [8.166, 3.318, 20.842], [1.166, 7.108, 22.233], [4.31, 2.414, 17.846], [8.394, 2.046, 15.566], [8.166, 5.846, 20.653], [1.184, 6.022, 18.545], [3.282, 3.299, 15.166], [2.944, 10.256, 18.702], [1.165, 0.599, 20.653], [0.862, 10.249, 16.86], [6.426, 9.694, 21.131], [6.485, 8.363, 16.894], [6.15, 3.556, 17.059], [4.723, 6.702, 12.36], [2.512, 8.636, 17.147], [5.654, 2.308, 14.885], [1.337, 1.043, 12.08], [4.558, 5.03, 16.839], [6.433, 9.87, 19.023], [8.276, 6.066, 14.831], [4.448, 6.828, 14.756], [6.408, 7.12, 18.467]]}, "structure_after_r2SCAN": {"cell_angstrom": [10.5, 10.5, 28.0], "elements": "O O Si O O O O Si O O O Si O O O Si O Si Si O O O O O O O Si O Si Si O O O Si O O Si O Si O Si O O O O Si O O Si O Si O O O O Si O O Si O O Si Si O O Si Si O Si Si O O O O Hf O O O O O O O O O Hf Hf O Hf Hf O O Hf O Hf O O O Hf O Hf Hf O O O O O O Hf Hf O O O Hf Hf O O Hf O Hf O O Hf O O O Hf O O O O Hf Hf O Hf O O O Hf O O O O Hf Hf Tm O Tm O O O O Tm Tm O", "tags": "1000100110000110010010110010011010101111100110011111001110000100111100112212111222122212111221121121212122212211121212112222122111122211211121211111111111", "positions_angstrom": [[6.554, 8.824, 10.009], [10.329, 9.98, 5.556], [3.38, 1.358, 6.259], [6.757, 5.049, 8.453], [0.69, 9.916, 10.118], [6.169, 8.656, 5.756], [4.841, 9.188, 7.938], [3.928, 8.284, 12.173], [5.01, 4.651, 13.442], [3.032, 5.545, 5.331], [8.821, 7.913, 5.632], [7.364, 7.682, 6.299], [7.902, 3.769, 6.484], [8.778, 6.908, 9.872], [2.88, 2.284, 10.318], [0.332, 0.782, 6.374], [10.494, 8.426, 7.664], [4.111, 2.049, 9.279], [10.331, 9.633, 8.753], [9.469, 2.91, 8.48], [9.209, 4.391, 10.69], [4.723, 3.605, 9.08], [5.877, 4.872, 10.911], [5.086, 0.758, 9.679], [10.488, 4.592, 6.776], [1.016, 7.548, 5.365], [8.916, 2.959, 9.988], [3.54, 8.05, 5.993], [9.413, 3.357, 6.919], [5.848, 5.574, 12.315], [9.969, 10.559, 14.63], [0.295, 0.471, 7.978], [9.648, 1.711, 10.739], [10.304, 8.426, 6.034], [0.695, 3.228, 14.666], [1.853, 0.997, 5.939], [0.118, 0.481, 11.216], [7.282, 5.814, 12.908], [2.392, 2.37, 11.86], [9.314, 8.216, 14.035], [9.018, 9.786, 13.546], [9.912, 2.078, 6.052], [6.963, 6.157, 5.996], [7.273, 2.866, 9.915], [0.591, 5.19, 9.204], [3.625, 4.202, 6.097], [1.872, 6.428, 7.496], [2.35, 7.979, 12.128], [7.922, 8.204, 9.363], [4.215, 9.073, 10.768], [6.2, 4.058, 9.594], [9.673, 10.009, 12.118], [3.558, 1.579, 7.866], [3.666, 2.724, 5.407], [1.596, 3.716, 12.316], [5.169, 9.596, 9.543], [3.805, 2.284, 12.707], [4.324, 0.111, 5.792], [2.386, 6.914, 6.013], [5.187, 4.408, 6.464], [7.48, 7.823, 7.899], [9.969, 5.791, 10.283], [4.714, 9.126, 6.337], [2.556, 3.998, 7.32], [0.187, 6.535, 11.488], [4.446, 3.168, 13.906], [1.121, 4.479, 13.718], [4.214, 8.71, 13.707], [6.7, 4.818, 6.842], [1.29, 4.928, 7.732], [7.49, 10.246, 13.756], [8.824, 9.551, 9.288], [6.452, 6.061, 22.337], [1.202, 8.815, 20.576], [2.847, 3.866, 16.841], [1.193, 6.088, 20.385], [1.593, 5.384, 16.577], [10.303, 5.472, 13.849], [2.23, 5.731, 13.827], [4.706, 8.817, 20.564], [4.704, 0.842, 20.38], [6.452, 0.811, 22.332], [1.258, 8.202, 15.059], [2.949, 6.063, 22.331], [9.954, 9.935, 20.874], [8.2, 2.098, 21.969], [2.975, 4.881, 18.743], [8.2, 7.347, 21.966], [1.019, 0.912, 18.307], [6.788, 1.761, 17.407], [1.522, 2.427, 17.166], [4.702, 2.1, 21.963], [4.7, 3.566, 20.574], [4.895, 0.8, 18.093], [9.943, 10.104, 18.81], [9.951, 8.5, 22.401], [6.458, 7.294, 15.062], [8.229, 0.601, 18.281], [6.449, 8.503, 22.388], [4.575, 6.385, 18.238], [4.701, 7.352, 21.958], [8.077, 10.004, 16.516], [6.449, 3.252, 22.398], [6.454, 4.793, 18.69], [1.197, 3.563, 20.573], [9.949, 6.058, 22.337], [8.208, 8.812, 20.576], [0.928, 7.228, 13.207], [9.947, 4.682, 20.866], [9.948, 3.25, 22.394], [4.458, 7.83, 16.585], [7.873, 4.96, 16.404], [8.112, 5.982, 18.097], [2.948, 4.683, 20.866], [8.608, 7.472, 16.693], [2.955, 8.502, 22.388], [10.098, 8.831, 16.053], [9.955, 0.81, 22.346], [10.312, 1.83, 15.67], [2.918, 7.465, 18.522], [2.949, 3.252, 22.394], [2.954, 9.935, 20.863], [8.207, 0.836, 20.388], [4.703, 6.087, 20.381], [9.922, 5.269, 18.702], [1.2, 2.099, 21.966], [2.956, 0.811, 22.33], [9.687, 1.845, 17.654], [0.634, 7.976, 17.55], [5.362, 10.339, 16.331], [6.908, 0.938, 15.241], [6.452, 4.684, 20.868], [8.198, 3.559, 20.574], [1.198, 7.349, 21.965], [4.356, 2.61, 17.616], [8.422, 2.176, 15.253], [8.199, 6.086, 20.385], [1.227, 6.229, 18.28], [3.297, 3.428, 14.967], [2.974, 10.444, 18.446], [1.197, 0.84, 20.385], [0.91, 10.439, 16.579], [6.458, 9.935, 20.863], [6.484, 8.483, 16.59], [6.19, 3.729, 16.795], [4.826, 6.843, 12.25], [2.561, 8.832, 16.853], [5.688, 2.463, 14.703], [1.364, 1.108, 12.061], [4.588, 5.214, 16.557], [6.453, 10.084, 18.78], [8.337, 6.184, 14.629], [4.383, 6.748, 14.629], [6.442, 7.314, 18.212]]}, "notes_on_the_results": {"known_limit": "Where our DFT code holds a lanthanide's 4f shell in the core, it uses pslibrary's PAW files with an added f projector. That projector was set by agreement with VASP, so a repeat in VASP isn't wholly independent. "}, "run_times": ["melt and quench of 2 cells with the learned potential PET-MAD, 64 runs (154 atoms): 1,906 to 5,126 s each on 4 vCPUs (AMD EPYC, Intel Xeon).", "r²SCAN relaxation in our DFT code, 128 runs (154 atoms): 114 to 823 s each on 16 vCPUs (AMD EPYC, Intel Xeon).", "HSE06 single point in our DFT code, 4 runs (154 atoms): 477 to 564 s each on 16 vCPUs (AMD EPYC)."]}